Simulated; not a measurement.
{"formula": "Ca3AlAs3", "space_group": "Pnma", "property": "elastic stiffness", "method": {"name": "r²SCAN, from the stresses under strains of about 1% with the atoms relaxed, at 0 K", "program": "dft", "known_error": "In our tests of r²SCAN on semiconductors and insulators without moments, the bulk modulus was typically 6% from the measured one (167 crystals), and the shear modulus 4%, mostly too high (57)."}, "notes": ["The constants are the independent ones, in Voigt's notation, with x along a and y in the plane of a and b.", "The first three moduli are a polycrystal's, as Hill's means of Reuss's and Voigt's bounds, and they give the sound speeds and the Debye temperature. The hydrostatic bulk modulus is a single crystal's, in the limit of zero pressure. The minimum conductivity is Cahill's estimate of what vibrations alone would carry in the same solid fully disordered, at high temperature, and isn't the crystal's.", "An elastically stable crystal can still have unstable vibrations."], "caution": "The crystal's structure or ground state is in some doubt; see the notes after the results.", "structure": {"cell": {"a": 12.234, "b": 4.194, "c": 13.418}, "sites": [["Ca", "4c", 0.0678, 0.25, 0.1061], ["Ca", "4c", 0.2725, 0.25, 0.2876], ["Ca", "4c", 0.3526, 0.25, 1.0001], ["Al", "4c", 0.0597, 0.25, 0.7026], ["As", "4c", 0.0416, 0.25, 0.351], ["As", "4c", 0.1022, 0.25, 0.8847], ["As", "4c", 0.2452, 0.25, 0.6251]], "relaxed_in": "r²SCAN", "starting_structure": "a calculated one from the Materials Project"}, "values": {"bulk_modulus_GPa": 50.1, "shear_modulus_GPa": 32.8, "young_modulus_GPa": 80.9, "poisson_ratio": 0.23, "elastically_stable": true, "elastic_constants_GPa": {"C11": 80.0, "C12": 34.1, "C13": 28.0, "C22": 114, "C23": 28.1, "C33": 82.8, "C44": 36.9, "C55": 34.1, "C66": 32.8}, "density_g_per_cm3": 3.59, "hydrostatic_bulk_modulus_GPa": 49.5, "bulk_modulus_bounds_GPa": [49.5, 50.8], "shear_modulus_bounds_GPa": [32.5, 33.2], "universal_anisotropy_index": 0.13, "bulk_over_shear_modulus": 1.53, "young_moduli_along_x_y_z_GPa": [64.7, 95.5, 70.4], "linear_compressibilities_along_x_y_z_per_TPa": [7.81, 4.5, 7.91], "longitudinal_sound_speed_km_per_s": 5.11, "transverse_sound_speed_km_per_s": 3.03, "mean_sound_speed_km_per_s": 3.35, "debye_temperature_K": 343, "minimum_lattice_thermal_conductivity_W_per_m_K": 0.73}, "ground_state": {"method": "r²SCAN", "program": "dft", "energy_above_hull_meV_per_atom": 0, "magnetic_order": "none"}, "notes_on_the_results": {"notes": ["The remaining notes are on the crystal's structure and ground state.", "Learned potentials relaxed some other structures of this formula and put them higher, and DFT didn't calculate them, so one may still be lower.", "At its size, the gap in r²SCAN is typically 20 to 40% too narrow, by our tests, and can be under half the real one."]}, "run_times": {"this_property": ["r²SCAN relaxation in a fixed cell for the elastic constants, 6 runs (28 atoms, 32 k-points): from 99 s to 6.8 min (both of those: 4 steps) on 4 vCPUs, summing to 20 min.", "r²SCAN relaxation in a fixed cell for the elastic constants (28 atoms, 32 k-points, 4 steps): 4 s on one H100 GPU.", "Together these used 79 vCPU-minutes and 4 s of an H100."]}}